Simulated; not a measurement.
{"formula": "TiTa5C3", "space_group": "C2/m", "property": "surface energy and work function", "of": {"face": "(0 0 1)", "terminations": ["half a plane of C, with Ta at 0.97 Å, Ta2C at 1.19 Å and Ta at 1.41 Å beneath it as cut", "half a plane of C, with Ti at 0.97 Å beneath it as cut"]}, "method": {"name": "r²SCAN on a slab", "program": "dft", "known_error": "In our r²SCAN tests, work functions were 0.2 eV too low on average and up to 0.7 (37 faces of 16 crystals), and five elements' mean surface energies within 21% of measurement; compounds' are untested."}, "notes": ["The surface stress is rough: in our test on one face of a metal, it went from 0.8 to 1.9 N/m with the mesh and the thickness.", "The cut leaves half of one plane on each side, and a face that ends in a whole plane can have very different values.", "The cut breaks 31.5 Ta–Ta (3.05 to 3.66 Å), 11.5 Ta–C (2.13 to 2.19 Å), 11.5 Ti–Ta (2.94 to 3.17 Å) and 2.9 Ti–C (2.16 Å) bonds per nm², for the two new faces together.", "The slab's two sides differ, so its energy and stress are their means, and any pair of numbers is in the order of the terminations.", "The slab is bare and stoichiometric. A learned potential (PET-OMat) chose its cut and starting positions, from which r²SCAN relaxed it, with its middle held. A reconstruction may have been missed, and no other thickness was tried.", "The values leave out spin–orbit coupling."], "structure": {"cell": {"a": 9.599, "b": 7.268, "c": 7.878, "beta": 114.99}, "sites": [["Ti", "4i", 0.0986, 0, 0.303], ["Ta", "4g", 0, 0.2934, 0], ["Ta", "4i", 0.234, 0, 0.0312], ["Ta", "4i", 0.4313, 0, 0.6361], ["Ta", "8j", 0.1647, 0.2055, 0.6649], ["C", "2a", 0, 0, 0], ["C", "2c", 0, 0, 0.5], ["C", "4i", 0.3308, 0, 0.3342], ["C", "4i", 0.3327, 0, 0.8333]], "relaxed_in": "r²SCAN", "starting_structure": "a calculated one from the Alexandria database", "slab": {"atoms": 72, "thickness_A": 14.3, "surface_cell": {"a": 6.02, "b": 11.91, "gamma": 103.4}}}, "values": {"mean_surface_energy_J_per_m2": 2.94, "work_function_eV": [4.7, 4.54], "mean_tensile_surface_stress_averaged_over_directions_N_per_m": 1.8, "outer_atoms_move_out_from_slab_middle_A": [{"C": -0.24}, {"C": -0.28}]}, "ground_state": {"method": "r²SCAN", "program": "dft", "energy_above_hull_meV_per_atom": 115, "magnetic_order": "none"}, "notes_on_the_results": {"notes": ["Another cut of this face gives 2.92 J/m², as the mean of its two sides."]}, "run_times": {"this_property": ["The learned potential PET-OMat, first guess at the structure, which DFT may not use (18 atoms): 14 s on 4 vCPUs (AMD EPYC).", "The learned potential PET-OMat, screening and relaxations of candidate slabs, 4 runs: from 2.6 min (at most 112 atoms, 1 face) to 12 min (at most 112 atoms, 13 faces) on 16 vCPUs (AMD EPYC), summing to 21 min.", "r²SCAN relaxation in a fixed cell, 3 runs (cell with vacuum): from 47 s (36 atoms, 30 k-points, 7 steps) to 7.9 min (72 atoms, 24 k-points, 7 steps) on 16 vCPUs, summing to 9.6 min.", "r²SCAN relaxation in a fixed cell (36 atoms, 36 k-points, cell with vacuum, 7 steps): 5 s on one H100 GPU.", "r²SCAN single point, 4 runs: from 67 s (18 atoms, 810 k-points) to 5.8 min (36 atoms, 81 k-points, cell with vacuum) on 4 vCPUs (Intel Xeon), summing to 16 min.", "r²SCAN single point, 4 runs: from 88 s (36 atoms, 63 k-points, cell with vacuum) to 5.0 min (72 atoms, 45 k-points, cell with vacuum) on 16 vCPUs (Intel Xeon), summing to 13 min.", "Together these used 13 vCPU-hours and 5 s of an H100.", "These runs were for 4 cuts of its faces together."]}}